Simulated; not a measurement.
{"formula": "Cs2AuO2", "space_group": "I4/mmm", "property": "electric field gradients and quadrupole couplings", "method": {"name": "r²SCAN+rVV10", "program": "dft", "known_error": "These runs use the DFT code's usual PAW data, as the ground state did."}, "notes": ["The gradients are for atoms at rest. Vzz is the tensor's principal value of largest size. A coupling is the size of eQVzz/h, for the isotope's tabulated quadrupole moment Q (Stone, IAEA, INDC(NDS)-0833, 2021).", "Spin–orbit coupling is left out, which can move the gradients at and beside Au. In our tests it moved some heavy elements' by next to nothing, and Bi's in Bi₂Se₃ by over half.", "The gradients are those of the magnetic state, whose order, uneven filling of the orbitals or slight distortion can give a site a gradient or an asymmetry that the structure's symmetry forbids. Where it makes a site's atoms differ, the largest is given. An NQR line leaves out the hyperfine field of that order, which would split it.", "The remaining notes are on the crystal's structure and ground state.", "Where the moments lie on non-metals, the gap in r²SCAN+rVV10 can be far narrower than a hybrid functional's.", "r²SCAN+rVV10 can choose the wrong magnetic order, or give one to a crystal that really has none."], "caution": "The crystal's structure or ground state is in some doubt; see the notes after the results.", "values": {"sites": {"Cs": {"Vzz_1e21_V_per_m2": 6.26, "asymmetry": 0.03, "isotope": "133Cs", "quadrupole_coupling_size_MHz": 0.519, "highest_NQR_line_MHz": 0.111}, "Au": {"Vzz_1e21_V_per_m2": -61.9, "asymmetry": 0.63, "Vzz_axis": "along c (towards a neighbouring O)", "isotope": "197Au", "quadrupole_coupling_size_MHz": 818, "highest_NQR_line_MHz": 436}, "O": {"Vzz_1e21_V_per_m2": -11.2, "asymmetry": 0.12, "isotope": "17O", "quadrupole_coupling_size_MHz": 6.91, "highest_NQR_line_MHz": 2.07}}}, "structure": {"cell": {"a": 4.35, "c": 14.088}, "sites": [["Cs", "4e", 0, 0, 0.347], ["Au", "2a", 0, 0, 0], ["O", "4e", 0, 0, 0.1359]], "relaxed_in": "r²SCAN+rVV10", "starting_structure": "a calculated one from the Alexandria database"}, "ground_state": {"method": "r²SCAN+rVV10", "program": "dft", "energy_above_hull_meV_per_atom": 26, "magnetic_order": "antiferromagnetic", "kind_of_order_is_decided_in_this_method": false}, "notes_on_the_results": {"notes": ["The gradient at Au is less sure than the known error says. Those of linear gold(I) were 11 to 38% too small, and those of square-planar gold(III) up to 1.9 mm/s off, most of all where the measured one is near zero.", "The remaining notes are on the crystal's structure and ground state.", "The magnetic order is undecided, since the lowest states are too close to rank with confidence. DFT often gives a metal weak moments that the real one lacks, so this one's may not be real.", "A distortion to a lower symmetry strains the crystal by up to 2.0%, which is averaged out in the structure that is given."]}, "run_times": {"this_property": ["r²SCAN+rVV10 single point with electric field gradients (10 atoms, 1,512 k-points, spin-polarised): 70 s on 16 vCPUs (Intel Xeon).", "r²SCAN+rVV10 single point with electric field gradients on a coarser k-mesh as a check (10 atoms, 864 k-points, spin-polarised): 76 s on 16 vCPUs (Intel Xeon).", "Together these used 39 vCPU-minutes."]}}